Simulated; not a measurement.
{"formula": "C16H12BClN2", "space_group": "P2_1", "property": "Bader charges", "method": {"name": "r²SCAN+rVV10, with Bader's analysis of the density", "program": "our DFT code", "known_error": "In our tests on over 100 crystals, our DFT code's and VASP's mean charges of an element differed by 0.01 e in the median, and by about 0.3 e at most, in perchlorates, where our DFT code's match a calculation with all the electrons."}, "notes": ["Sites are numbered by element in the order of the structure's list, and are given only where an element's atoms differ by 0.05 e or more.", "A Bader charge is not an oxidation state: in a salt it's usually smaller, and in an alloy it also counts how the atoms share the space.", "Our own script averages the atoms' charges, and gives any maximum of the density on a bond between two like atoms of a non-metal or metalloid to those atoms.", "The remaining notes are on the crystal's structure and ground state.", "In a crystal of molecules, the gap in r²SCAN+rVV10 was typically 35 to 45% narrower than by G₀W₀ in our tests."], "structure": {"cell": {"a": 4.574, "b": 10.213, "c": 13.319, "beta": 97.28}, "sites": [["C", "2a", 0.0092, 0, 0.1072], ["C", "2a", 0.0697, 0.1189, 0.2702], ["C", "2a", 0.0838, 0.9846, 0.0099], ["C", "2a", 0.1387, 0.103, 0.1698], ["C", "2a", 0.1655, 0.6502, 0.3755], ["C", "2a", 0.1992, 0.2192, 0.3304], ["C", "2a", 0.1983, 0.6405, 0.2737], ["C", "2a", 0.287, 0.0702, 0.9742], ["C", "2a", 0.3034, 0.7482, 0.4362], ["C", "2a", 0.3426, 0.1903, 0.1321], ["C", "2a", 0.3955, 0.3054, 0.292], ["C", "2a", 0.3757, 0.7315, 0.2329], ["C", "2a", 0.4144, 0.1709, 0.033], ["C", "2a", 0.4681, 0.292, 0.1955], ["C", "2a", 0.4758, 0.3309, 0.7088], ["C", "2a", 0.4815, 0.837, 0.3935], ["H", "2a", 0.018, 0.4067, 0.0379], ["H", "2a", 0.0886, 0.5634, 0.2276], ["H", "2a", 0.1663, 0.5485, 0.6234], ["H", "2a", 0.146, 0.2307, 0.4069], ["H", "2a", 0.2669, 0.3448, 0.9014], ["H", "2a", 0.2761, 0.7539, 0.5157], ["H", "2a", 0.3481, 0.055, 0.899], ["H", "2a", 0.3726, 0.8567, 0.8324], ["H", "2a", 0.394, 0.7244, 0.1527], ["H", "2a", 0.4093, 0.4117, 0.5572], ["H", "2a", 0.418, 0.7333, 0.993], ["H", "2a", 0.4925, 0.3842, 0.3396], ["B", "2a", 0.2647, 0.4285, 0.754], ["N", "2a", 0.1273, 0.5328, 0.6953], ["N", "2a", 0.1878, 0.4174, 0.8541], ["Cl", "2a", 0.0516, 0.0361, 0.5709]], "relaxed_in": "r²SCAN+rVV10", "starting_structure": "a measured one from the Crystallography Open Database"}, "values": {"mean_charges_e": {"C": 0.0, "H": 0.11, "B": 2.21, "N": -1.58, "Cl": -0.27}, "charges_of_unlike_sites_e": {"C1": 0.44, "C2": 0.44, "C3": -0.04, "C4": -0.01, "C5": 0.02, "C6": -0.02, "C7": 0.01, "C8": -0.05, "C9": 0.01, "C10": -0.01, "C11": -0.05, "C12": -0.04, "C13": -0.06, "C14": -0.03, "C15": -0.62, "C16": -0.04, "H1": 0.05, "H2": 0.08, "H3": 0.42, "H4": 0.03, "H5": 0.42, "H6": 0.06, "H7": 0.03, "H8": 0.03, "H9": 0.04, "H10": 0.04, "H11": 0.03, "H12": 0.04}, "mean_basin_volumes_Å3": {"C": 10.7, "H": 6.3, "B": 2.3, "N": 14.7, "Cl": 29.4}}, "ground_state": {"method": "r²SCAN+rVV10", "program": "our DFT code", "energy_above_hull_meV_per_atom": 208, "magnetic_order": "none"}, "notes_on_the_results": {"notes": ["The remaining notes are on the crystal's structure and ground state.", "Its volume ends 6% smaller than in the measured structure from which it began. The calculation leaves out thermal and zero-point expansion."]}, "run_times": {"this_property": ["Our DFT code, r²SCAN+rVV10 single point with Bader charges (64 atoms, 72 k-points): 64 s on 16 vCPUs (Intel Xeon)."]}}